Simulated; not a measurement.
{"step": "PH* → H* + P*", "face": "Mo(110)", "about": "Part of a network of reactions for the thermal atomic layer deposition of Mo on itself. The slab was cut from the crystal at rev-vdW-DF2's lattice (a = 3.149 Å), and is 6.7 Å thick, with its lowest 50% of atoms held. In rev-vdW-DF2's tests of this slab with Cl, CO and an adatom, a finer k-mesh than the energies' moved an energy of adsorption by up to 0.03 eV (1.5%), a wider cell (where the site was the same) by 0.02 eV (0.8%), and more held layers by 0.02 eV (0.9%), where the percentages are of those energies' mean size. ", "method": "Plane-wave PAW DFT in our DFT code. rev-vdW-DF2 made the structures and vibrations, from starts that learned potentials proposed, and r²SCAN+rVV10, optB88-vdW and RPBE are single points on those structures. optB88-vdW is close kin to rev-vdW-DF2, so their agreement shows little, and RPBE has no dispersion, so it binds large fragments too weakly. A star marks what is adsorbed. Each fragment is alone in its cell on a clean face, where a film that grows is crowded and rough. Energies are electronic, with no zero-point energy unless they say so. The slab is Mo64, with its lowest 32 atoms held, in a cell of 1.12 nm² by 22.5 Å, with a dipole correction. Its k-mesh is 2×2 shifted for structures and 3×3 for energies, which are extrapolated from a Gaussian smearing of 0.2 eV. Each energy had a search for lower electronic states. rev-vdW-DF2's also tested for a magnet, and the other methods have spin only where it found one. Wavenumbers are with the slab held still, so by the reduced mass the stretch of a bond to one of its atoms is too low, by up to about half where that atom is much the lighter. Reactants and products are each at their lowest found, and apart, from runs that aren't among those timed here. Atoms count as bonded within 1.22 times the sum of their covalent radii plus 0.1 Å, and hollows of different stacking aren't told apart.", "search": "The learned potential PET-MAD began 18 scans and 40 guesses with the bonds half made, and refined the lowest, which it also tried at 24 other places. Another learned potential climbed from 32 copies of the lowest tops. DFT tried 2 of the lowest paths, and a lower one may exist. Moves between sites and conformers are taken to be faster than the step. One calculator jumped between all these structures, which is the likely cause of any warning on its trajectory's energy.", "known_errors": ["Against 15 barriers of small molecules on Ru, Rh, Ir and NiAl, derived from measurements (three are those of functionals that match molecular beams, one of them RPBE), the mean absolute error was 0.41 eV (46% of the mean size) in rev-vdW-DF2, 0.50 (55%) in r²SCAN+rVV10, 0.35 (39%) in optB88-vdW and 0.16 (18%) in RPBE. On average rev-vdW-DF2 put the 7 from the gas 0.56 eV (77%) too low, the 5 splittings on the surface 0.29 eV (31%) too low and the 3 recombinations 0.28 eV (22%) too high. In rev-vdW-DF2, 29 differences between them of over 0.2 eV (0.87 on average) were 58% off, and 86% had the right sign. So rev-vdW-DF2 missed our pass mark (0.2 eV and 25%, with differences under 50% off and 85% right in sign). RPBE met it. Trends between faces are barely tested. No measured case had a halogen, a precursor or a large ligand, or was on Mo or a silicide.", "A random 162 steps were searched again on PET-MAD alone, about three times as hard and from another seed. In rev-vdW-DF2 its top was over 0.1 eV lower (about 14% of a typical barrier) in 24, and that much higher in 11. Only 10 of the lower ones were converged saddles that lead to the products, and those were at most 0.5 eV lower.", "As a test of the program alone, VASP made r²SCAN+rVV10 single points on the same structures for 1099 steps of smaller fragments without spin. Its barriers differed from our DFT code's by a mean 0.004 eV (0.6% of their mean size), and by at most 0.03."], "outcome": "The top is a saddle that was converged on DFT's forces, with a negative curvature along its mode. DFT relaxations from its two sides gave the structures before and after it. Those could stop at 0.05 eV/Å, so either may be a shelf and no true minimum.", "top_above_the_reactants_eV": {"rev-vdW-DF2": 0.16, "r²SCAN+rVV10": 0.22, "optB88-vdW": 0.17, "RPBE": 0.2, "range": "0.06 eV, 32% of their mean size (0.06 eV without RPBE)"}, "reaction_energy_eV": {"rev-vdW-DF2": -0.76, "r²SCAN+rVV10": -0.8, "optB88-vdW": -0.75, "RPBE": -0.71, "range": "0.09 eV, 12% of their mean size (0.05 eV without RPBE)", "signs": "agree"}, "rates": {"about": "By transition-state theory, at kT/h over the highest in free energy of the top and the two sides, with no tunnelling, diffusion or count of equivalent paths. Where two fragments meet, a constant is per site, and is to be multiplied by both coverages. The adsorbate's atoms vibrate harmonically on a rigid slab, with imaginary modes and those under 50 cm⁻¹ raised to that, which understates the entropy of what is loosely bound.", "°C": [200, 300, 400], "forward": {"rev-vdW-DF2_zero_point_change_to_the_top_eV": -0.08, "rev-vdW-DF2_prefactor_over_the_top_at_300_°C_per_s": "7.3e+12", "log10_rate_constant_per_s": {"rev-vdW-DF2": [12.0, 12.2, 12.3], "r²SCAN+rVV10": [11.3, 11.6, 11.8], "optB88-vdW": [11.9, 12.1, 12.3], "RPBE": [11.6, 11.9, 12.0], "range": [0.7, 0.6, 0.5], "range_without_RPBE": [0.7, 0.6, 0.5]}}, "backward": {"rev-vdW-DF2_zero_point_change_to_the_top_eV": -0.05, "rev-vdW-DF2_prefactor_over_the_top_at_300_°C_per_s": "9.8e+12", "log10_rate_constant_per_s": {"rev-vdW-DF2": [3.7, 5.3, 6.5], "r²SCAN+rVV10": [2.5, 4.4, 5.7], "optB88-vdW": [3.6, 5.3, 6.5], "RPBE": [3.8, 5.5, 6.6], "range": [1.3, 1.1, 0.9], "range_without_RPBE": [1.2, 0.9, 0.8]}}}, "in_rev-vdW-DF2": {"apart": {"PH*": "P to 4 Mo", "H*": "H to 3 Mo", "P*": "P to 4 Mo"}, "along_the_path": {"before": {"eV_against_the_top_on_the_structures_mesh": 0.0, "parting_P1–H2_Å": 1.69, "bonded": "P to 3 Mo; H to 1 Mo"}, "top": {"eV_against_the_top_on_the_structures_mesh": 0.0, "parting_P1–H2_Å": 1.78, "bonded": "P to 3 Mo; H to 1 Mo"}, "after": {"eV_against_the_top_on_the_structures_mesh": -0.96, "parting_P1–H2_Å": 3.87, "bonded": "P to 4 Mo; H to 3 Mo"}}, "at_the_top": {"bonds_to_the_slab_Å": {"P1–Mo(s)": [2.42, 2.42, 2.53], "H2–Mo(s)": [1.83]}, "own_bonds_Å": {"P1–H2": 1.78}, "bader_charge_e": -0.74, "bader_charges_e": {"P1": -0.49, "H2": -0.26}, "work_function_eV": {"clean": 4.84, "with_it": 4.95}, "d_band_centre_of_the_bonded_atoms_when_clean_eV": -0.21, "largest_move_of_a_slab_atom_Å": 0.09, "wavenumbers_cm-1": "220i 182 234 341 459 1414", "structure_Å": "P1 0.00 0.00 1.77; H2 1.45 -1.02 1.89; Mo(s) -1.31 -1.07 0.03; Mo(s) 1.52 -1.08 0.06; Mo(s) 0.58 1.59 0.03"}}, "run_times": ["a search for a fragment's poses with the learned potential PET-MAD (66 atoms): 95 s on 16 vCPUs (AMD EPYC).", "a search for a step's saddles with the learned potential PET-MAD (66 atoms): 582 s on 16 vCPUs (AMD EPYC).", "rev-vdW-DF2 search for a saddle and its ends in our DFT code, with the learned potential PET-MAD choosing the steps (66 atoms): 804 s on 16 vCPUs (AMD EPYC).", "rev-vdW-DF2 relaxation of a slab in our DFT code (64 atoms): 29 s on 16 vCPUs (AMD EPYC).", "rev-vdW-DF2 single point on a slab in our DFT code, with a search for lower electronic states, 3 runs (64 to 66 atoms): 19 to 414 s each on 16 vCPUs (AMD EPYC).", "r²SCAN+rVV10 single point on a slab in our DFT code, with a search for lower electronic states, 2 runs (64 to 66 atoms): 123 to 239 s each on 16 vCPUs (AMD EPYC).", "optB88-vdW single point on a slab in our DFT code, with a search for lower electronic states, 2 runs (64 to 66 atoms): 37 to 62 s each on 16 vCPUs (AMD EPYC).", "RPBE single point on a slab in our DFT code, with a search for lower electronic states, 2 runs (64 to 66 atoms): 32 to 57 s each on 16 vCPUs (AMD EPYC).", "searches for saddles and their ends with a learned potential, and not DFT (66 atoms): 27 s on one shared H100.", "rev-vdW-DF2 force constants of an adsorbate by finite differences in our DFT code (66 atoms): 189 s on 16 vCPUs (AMD EPYC)."]}